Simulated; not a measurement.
{"formula": "SrAu2Al3", "space_group": "C2/m", "property": "surface energy and work function", "of": {"face": "(0 1 0)", "termination": "SrAu2Al3, with SrAu2Al3 at 2.14 Å beneath it as cut"}, "method": {"name": "r²SCAN on a slab", "program": "dft", "known_error": "In our r²SCAN tests, work functions were 0.2 eV too low on average and up to 0.7 (37 faces of 16 crystals), and five elements' mean surface energies within 21% of measurement; compounds' are untested."}, "notes": ["The surface stress is rough: in our test on one face of a metal, it went from 0.8 to 1.9 N/m with the mesh and the thickness.", "The cut breaks 11.7 Au–Al (2.63 to 2.73 Å), 11.7 Sr–Al (3.37 to 3.71 Å), 9.3 Sr–Au (3.27 to 3.35 Å) and 8.2 Al–Al (2.80 to 3.31 Å) bonds per nm², for the two new faces together.", "The slab is bare and stoichiometric. A learned potential (PET-OMat) chose its cut and starting positions, from which r²SCAN relaxed it. A reconstruction may have been missed, and no other thickness was tried.", "The values leave out spin–orbit coupling."], "structure": {"cell": {"a": 17.054, "b": 4.275, "c": 10.475, "beta": 106.53}, "sites": [["Sr", "2a", 0, 0, 0], ["Sr", "4i", 0.1559, 0, 0.7063], ["Au", "4i", 0.1999, 0, 0.1256], ["Au", "4i", 0.3558, 0, 0.5451], ["Au", "4i", 0.4765, 0, 0.223], ["Al", "2d", 0, 0.5, 0.5], ["Al", "4i", 0.0445, 0, 0.3632], ["Al", "4i", 0.2124, 0, 0.3849], ["Al", "4i", 0.3291, 0, 0.0324], ["Al", "4i", 0.369, 0, 0.797]], "relaxed_in": "r²SCAN", "starting_structure": "a calculated one from the Alexandria database", "slab": {"atoms": 90, "thickness_A": 10.7, "surface_cell": {"a": 10.47, "b": 17.05, "gamma": 73.5}}}, "values": {"surface_energy_J_per_m2": 1.07, "work_function_eV": 3.93, "tensile_surface_stress_averaged_over_directions_N_per_m": 1.4, "outer_atoms_move_out_from_slab_middle_A": {"Al": {"least": -0.06, "greatest": 0.07}, "Au": {"least": -0.18, "greatest": -0.04}, "Sr": 0.07}}, "ground_state": {"method": "r²SCAN", "program": "dft", "energy_above_hull_meV_per_atom": 25, "magnetic_order": "none"}, "run_times": {"this_property": ["The learned potential PET-OMat, first guess at the structure, which DFT may not use (18 atoms): 9 s on 4 vCPUs (Intel Xeon).", "The learned potential PET-OMat, screening and relaxations of candidate slabs, 3 runs (at most 112 atoms): from 38 s (1 face) to 6.8 min (14 faces) on 16 vCPUs, summing to 8.7 min.", "r²SCAN relaxation in a fixed cell, 4 runs (cell with vacuum): from 97 s (72 atoms, 15 k-points, 5 steps) to 4.7 min (90 atoms, 12 k-points, 7 steps) on 16 vCPUs, summing to 15 min.", "r²SCAN single point, 8 runs: from 1.8 min (18 atoms, 637 k-points) to 7.3 min (72 atoms, 28 k-points, cell with vacuum) on 16 vCPUs (Intel Xeon), summing to 26 min.", "Together these used 13 vCPU-hours.", "These runs were for 4 cuts of its faces together."]}}